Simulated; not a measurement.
{"formula": "NbFe4Pt5", "space_group": "P4/mmm", "property": "electric field gradients and quadrupole couplings", "method": {"name": "r²SCAN", "program": "dft", "known_error": "These runs use the DFT code's usual PAW data, as the ground state did."}, "notes": ["The gradients are for atoms at rest. Vzz is the tensor's principal value of largest size. A coupling is the size of eQVzz/h, for the isotope's tabulated quadrupole moment Q (Stone, IAEA, INDC(NDS)-0833, 2021). A site's number counts its element's sites in the structure's order.", "Spin–orbit coupling is left out, which can move the gradients at and beside Pt. In our tests it moved some heavy elements' by next to nothing, and Bi's in Bi₂Se₃ by over half.", "The gradients are those of the magnetic state, whose order, uneven filling of the orbitals or slight distortion can give a site a gradient or an asymmetry that the structure's symmetry forbids. Where it makes a site's atoms differ, the largest is given. An NQR line leaves out the hyperfine field of that order, which would split it.", "The remaining notes are on the crystal's structure and ground state.", "r²SCAN puts the magnetic metals Cr, Fe and Co too low in energy beside many of their compounds, so one that has been made can seem unstable, most of all where that element is among its competing phases.", "r²SCAN can give a metal moments that are too large, or that the real one lacks, and can choose the wrong order."], "caution": "Some of these results are doubtful; see the notes after them.", "structure": {"cell": {"a": 2.758, "c": 18.899}, "sites": [["Nb", "1a", 0, 0, 0], ["Fe", "2g", 0, 0, 0.2076], ["Fe", "2g", 0, 0, 0.4026], ["Pt", "1d", 0.5, 0.5, 0.5], ["Pt", "2h", 0.5, 0.5, 0.1081], ["Pt", "2h", 0.5, 0.5, 0.305]], "relaxed_in": "r²SCAN", "starting_structure": "a calculated one from the Alexandria database"}, "values": {"sites": {"Nb": {"Vzz_1e21_V_per_m2": -2.3, "asymmetry": 0.0, "isotope": "93Nb", "quadrupole_coupling_size_MHz": 17.8, "highest_NQR_line_MHz": 2.97}, "Fe1": {"Vzz_1e21_V_per_m2": 3.42, "asymmetry": 0.0}, "Fe2": {"Vzz_1e21_V_per_m2": 2.67, "asymmetry": 0.0}, "Pt1": {"Vzz_1e21_V_per_m2": 6.9, "asymmetry": 0.0, "Vzz_axis": "along c"}, "Pt2": {"Vzz_1e21_V_per_m2": 2.89, "asymmetry": 0.0, "Vzz_axis": "along c"}, "Pt3": {"Vzz_1e21_V_per_m2": 5.83, "asymmetry": 0.0, "Vzz_axis": "along c"}}}, "ground_state": {"method": "r²SCAN", "program": "dft", "energy_above_hull_meV_per_atom": 34, "magnetic_order": "antiferromagnetic", "kind_of_order_is_decided_in_this_method": false}, "notes_on_the_results": {"notes": ["At Pt1, a coarser mesh of k-points changes the gradient by 8%.", "At Pt2, a coarser mesh of k-points changes the gradient by 20%.", "At Pt3, a coarser mesh of k-points changes the gradient by 8%.", "By Löwdin's projections in the DFT code, Pt1's d orbitals hold 9.06 electrons, and dxy + dx²−y² − (dxz + dyz)/2 − dz² is −0.05, with z along the axis of Vzz; Pt2's d orbitals hold 8.93 electrons, and dxy + dx²−y² − (dxz + dyz)/2 − dz² is −0.01, with z along the axis of Vzz; Pt3's d orbitals hold 9.06 electrons, and dxy + dx²−y² − (dxz + dyz)/2 − dz² is −0.06, with z along the axis of Vzz. These counts move charge from anions to cations, so they compare only between sites with like neighbours, and to about 0.03 electron. A positive imbalance makes Vzz more positive, but uneven p orbitals, which aren't counted, often outweigh it.", "The gradient at Pt1, Pt2 and Pt3 is what is left of large parts that cancel.", "At Nb, Fe1 and Fe2, a coarser mesh of k-points may change the gradient by up to a quarter, or by 0.04 × 10²¹ V/m² where it is small.", "We haven't compared a gradient at Pt1, Pt2 and Pt3 with measurement, so the known error doesn't cover it.", "The remaining notes are on the crystal's structure and ground state.", "The magnetic order is undecided, since the lowest states are too close to rank with confidence."]}, "run_times": {"this_property": ["r²SCAN single point with electric field gradients (20 atoms, 648 k-points, spin-polarised): 87 s on 16 vCPUs (Intel Xeon).", "r²SCAN single point with electric field gradients on a coarser k-mesh as a check (20 atoms, 324 k-points, spin-polarised): 4.4 min on 4 vCPUs (Intel Xeon).", "r²SCAN single point (20 atoms, 338 k-points, spin-polarised): 69 s on 16 vCPUs (AMD EPYC).", "Together these used 59 vCPU-minutes."]}}